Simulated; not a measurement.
{"formula": "K3Sc3NpS8", "space_group": "R-3m", "property": "Mössbauer parameters", "of": {"nucleus": "237Np"}, "method": {"name": "r²SCAN+rVV10", "program": "dft", "known_error": "In our tests its isomer shifts missed 6 measured ones by 6 mm/s on average, of a range of 92."}, "notes": ["The parameters are for atoms at rest. They are calculated with harder PAW data than usual. Velocities are for the γ ray of 59.54 keV. The coupling is eQVzz, for the ground level's tabulated quadrupole moment Q of +3886 mb (Stone, IAEA, INDC(NDS)-0833, 2021).", "The isomer shift is against NpAl₂, from the density at the nucleus by a straight line that is fitted to the measured shifts of 6 sites. So few sites, of which only one is in a metal, make the known error itself unsure. The one of Np(VI) was missed by 16 mm/s when it was left out of the fit. We haven't compared this nucleus's calculated couplings with measured ones.", "Spin–orbit coupling is left out, which can move the gradients at and beside Np. In our tests it moved some heavy elements' by next to nothing, and Bi's in Bi₂Se₃ by over half.", "The gradients are those of the magnetic state, whose order, uneven filling of the orbitals or slight distortion can give a site a gradient or an asymmetry that the structure's symmetry forbids.", "The remaining notes are on the crystal's structure and ground state.", "A partly filled 5f shell has several states in r²SCAN, and a calculation can end in one that is up to 0.1 eV per atom above the lowest, with another gap and another ranking of the magnetic orders.", "The ground state's moments on neptunium are the spins alone, without the orbital moments that spin–orbit coupling brings. The real moments on neptunium, and their order, may be quite different, or they may vanish.", "r²SCAN puts the filled 5f levels of neptunium too high and the empty ones too low, so the real gap may be much wider than r²SCAN's.", "r²SCAN+rVV10 can choose the wrong magnetic order, or give one to a crystal that really has none."], "structure": {"cell": {"a": 7.63, "c": 22.021}, "sites": [["K", "9d", 0.5, 0, 0.5], ["Sc", "9e", 0.5, 0, 0], ["Np", "3a", 0, 0, 0], ["S", "6c", 0, 0, 0.2694], ["S", "18h", 0.1617, 0.8383, 0.6011]], "relaxed_in": "r²SCAN+rVV10", "starting_structure": "a calculated one from the Alexandria database"}, "values": {"sites": {"Np": {"isomer_shift_mm_per_s": -5, "quadrupole_coupling_mm_per_s": null}}}, "ground_state": {"method": "r²SCAN+rVV10", "program": "dft", "energy_above_hull_meV_per_atom": 23, "magnetic_order": "antiferromagnetic"}, "notes_on_the_results": {"notes": ["At Np the calculation gives a quadrupole coupling eQVzz of +29.01 mm/s, from Vzz = +14.8 along c and η = 0.00, with Vzz in 10²¹ V/m².", "No quadrupole coupling is given as a value, since the f shell may be partly filled, and this calculation can't be relied on for which of its orbitals are filled.", "No hyperfine field is given, since at Np it usually comes mostly from the 5f electrons' orbital moment, which needs spin–orbit coupling."]}, "run_times": {"this_property": ["r²SCAN+rVV10 single point with electric field gradients (30 atoms, 64 k-points, spin-polarised, 800 eV cutoff): 5.1 min on 16 vCPUs (AMD EPYC)."]}}